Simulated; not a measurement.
{"formula": "Ni3Ir2Pt2", "space_group": "C2/m", "property": "Mössbauer parameters", "of": {"nucleus": "193Ir"}, "method": {"name": "r²SCAN", "program": "dft", "known_error": "These runs use the DFT code's usual PAW data, as the ground state did."}, "notes": ["The hyperfine field rests on the calculated magnetic order, leaves out its orbital and dipolar parts, which can be as large, and isn't given as a value. It has hardly been tested at this nucleus, and may be several times off.", "Spin–orbit coupling is left out, which can move the gradients at and beside Ir and Pt. In our tests it moved some heavy elements' by next to nothing, and Bi's in Bi₂Se₃ by over half.", "The gradients are those of the magnetic state, whose order, uneven filling of the orbitals or slight distortion can give a site a gradient or an asymmetry that the structure's symmetry forbids.", "The remaining notes are on the crystal's structure and ground state.", "r²SCAN can give a metal moments that are too large, or that the real one lacks, and can choose the wrong order."], "structure": {"cell": {"a": 8.446, "b": 3.761, "c": 5.882, "beta": 98.62}, "sites": [["Ni", "2a", 0, 0, 0], ["Ni", "4i", 0.2885, 0, 0.8564], ["Ir", "4i", 0.1435, 0, 0.4293], ["Pt", "4i", 0.4244, 0, 0.2663]], "relaxed_in": "r²SCAN", "starting_structure": "a calculated one from the Alexandria database"}, "values": {"sites": {"Ir": {"isomer_shift_mm_per_s": 0.08, "quadrupole_splitting_mm_per_s": -0.38, "Vzz_1e21_V_per_m2": -2.4, "asymmetry": 0.42, "Vzz_axis": "towards a neighbouring Ni", "contact_hyperfine_field_T": null}}}, "ground_state": {"method": "r²SCAN", "program": "dft", "energy_above_hull_meV_per_atom": 83, "magnetic_order": "ferromagnetic"}, "notes_on_the_results": {"notes": ["The parameters are for atoms at rest. Velocities are for the γ ray of 73 keV. The splitting has the sign of eQVzz, for the ground level's tabulated quadrupole moment Q of +751 mb (Stone, IAEA, INDC(NDS)-0833, 2021).", "At Ir the calculation gives a contact hyperfine field of −43.0 T, counted as positive along the crystal's net spin moment.", "By Löwdin's projections in the DFT code, Ir's d orbitals hold 7.95 electrons, and dxy + dx²−y² − (dxz + dyz)/2 − dz² is −0.11, with z along the axis of Vzz. These counts move charge from anions to cations, so they compare only between sites with like neighbours, and to about 0.03 electron. A positive imbalance makes Vzz more positive, but uneven p orbitals, which aren't counted, often outweigh it.", "The isomer shift is against Ir metal, from the density at the nucleus by a straight line that is fitted to the measured shifts of 7 sites. So few sites make the known error itself unsure, and five of them are complex ions, which we calculated in salts of our own choice."]}, "run_times": {"this_property": ["r²SCAN single point with electric field gradients (7 atoms, 4,608 k-points, spin-polarised): 3.7 min on 16 vCPUs (Intel Xeon).", "r²SCAN single point with electric field gradients on a coarser k-mesh as a check (7 atoms, 2,160 k-points, spin-polarised): 2.6 min on 16 vCPUs (Intel Xeon).", "r²SCAN single point (7 atoms, 1,296 k-points, spin-polarised): 90 s on 16 vCPUs (AMD EPYC).", "Together these used 2.1 vCPU-hours."]}}